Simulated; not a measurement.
{"formula": "KCuThSe2S", "space_group": "Cmcm", "property": "electric field gradients and quadrupole couplings", "method": {"name": "r²SCAN+rVV10", "program": "dft", "known_error": "In our tests on 74 crystals, 83 quadrupole couplings of various elements lay typically 10% from the measured ones, and within 25% four times in five, though small ones can be far off."}, "notes": ["The gradients are for atoms at rest. Vzz is the tensor's principal value of largest size. A coupling is the size of eQVzz/h, for the isotope's tabulated quadrupole moment Q (Stone, IAEA, INDC(NDS)-0833, 2021).", "Spin–orbit coupling is left out, which can move the gradients at and beside Th. In our tests it moved some heavy elements' by next to nothing, and Bi's in Bi₂Se₃ by over half.", "We haven't compared a gradient at Th with measurement, so the known error doesn't cover it.", "The remaining notes are on the crystal's structure and ground state.", "r²SCAN+rVV10 puts Cu's and Ag's filled d levels too high, so such a compound's gap is typically 0.6 to 1.1 eV too narrow, and can close."], "caution": "Some of these results are doubtful; see the notes after them.", "structure": {"cell": {"a": 4.15, "b": 14.058, "c": 10.633}, "sites": [["K", "4c", 0, 0.2654, 0.25], ["Cu", "4c", 0, 0.5328, 0.25], ["Th", "4a", 0, 0, 0], ["Se", "8f", 0, 0.3641, 0.5652], ["S", "4c", 0, 0.9419, 0.25]], "relaxed_in": "r²SCAN+rVV10", "starting_structure": "a calculated one from the Open Quantum Materials Database"}, "values": {"sites": {"K": {"Vzz_1e21_V_per_m2": -0.23, "asymmetry": 0.55, "isotope": "39K", "quadrupole_coupling_size_MHz": 0.328, "highest_NQR_line_MHz": 0.172}, "Cu": {"Vzz_1e21_V_per_m2": 0.54, "asymmetry": 0.85, "Vzz_axis": "along b", "isotope": "63Cu", "quadrupole_coupling_size_MHz": 2.85, "highest_NQR_line_MHz": 1.59}, "Th": {"Vzz_1e21_V_per_m2": 9.36, "asymmetry": 0.02, "isotope": "229Th", "quadrupole_coupling_size_MHz": 704, "highest_NQR_line_MHz": 211}, "Se": {"Vzz_1e21_V_per_m2": 12.3, "asymmetry": 0.18}, "S": {"Vzz_1e21_V_per_m2": 6.11, "asymmetry": 0.5, "isotope": "33S", "quadrupole_coupling_size_MHz": 10.3, "highest_NQR_line_MHz": 5.33}}}, "ground_state": {"method": "r²SCAN+rVV10", "program": "dft", "energy_above_hull_meV_per_atom": 0, "magnetic_order": "none"}, "notes_on_the_results": {"notes": ["By Löwdin's projections, Cu's d orbitals hold 9.78 electrons, and dxy + dx²−y² − (dxz + dyz)/2 − dz² is −0.02, with z along the axis of Vzz. These counts move charge from anions to cations, so they compare only between sites with like neighbours, and to about 0.03 electron. A positive imbalance makes Vzz more positive, but uneven p orbitals, which aren't counted, often outweigh it.", "Where the asymmetry is near 1, Vzz's sign and axis say little."]}, "run_times": {"this_property": ["r²SCAN+rVV10 single point with electric field gradients (12 atoms, 144 k-points): 43 s on 4 vCPUs (Intel Xeon).", "r²SCAN+rVV10 single point (12 atoms, 144 k-points): 74 s on 4 vCPUs (Intel Xeon).", "Together these used 7.8 vCPU-minutes."]}}